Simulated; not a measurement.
{"formula": "BiInTe2", "space_group": "R3m", "property": "point defect", "of": {"defect": "interstitial H"}, "method": {"name": "r²SCAN+rVV10 supercell at one k-point, searched from several starting structures in PBEsol, corrected for its size, and set against HSE06's band edges", "program": "VASP 6.6.1, with our DFT code for the band edges and the permittivity, and pydefect 0.10.1 for the correction", "known_error": "Hydrogen's levels were 0.07 eV from measured ones on average in eight semiconductors; formation energies were 0.5 eV off for Schottky and Frenkel pairs, nearly all in halides, and a like calculation of neutral oxygen vacancies was 0.8 eV off; those tests had no host whose gap r²SCAN closes."}, "notes": ["H₂ is taken as no richer than at 1000 K and 1 bar, and all else is at 0 K."], "caution": "Some of these results are doubtful; see the notes after them.", "values": {"host_band_gap_eV": 0.15, "stable_charges": [0, -1], "transition_levels": [{"charges": "0/-1", "above_valence_band_eV": 0.0, "below_conduction_band_eV": 0.15, "kind": "shallow acceptor"}], "formation_energy_with_fermi_level_at_valence_band_top_eV": {"+1": 1.62, "0": 0.96, "-1": 0.96}, "formation_energy_with_fermi_level_in_mid_gap_eV": 0.88, "growth_for_these_energies": {"favours_the_defect": "most", "chemical_potentials_from_elements_at_0_K_eV": {"H": -0.71}, "in_equilibrium_with": ["H₂ gas at 1000 K and 1 bar"]}}, "structure": {"cell": {"a": 4.412, "c": 24.324}, "sites": [["Bi", "3a", 0, 0, 0], ["In", "3a", 0, 0, 0.1724], ["Te", "3a", 0, 0, 0.4075], ["Te", "3a", 0, 0, 0.5879]], "relaxed_in": "r²SCAN+rVV10", "starting_structure": "a calculated one from the Alexandria database"}, "ground_state": {"method": "r²SCAN+rVV10", "program": "our DFT code", "energy_above_hull_meV_per_atom": 90, "magnetic_order": "none"}, "notes_on_the_results": {"notes": ["The perfect crystal gains by a distortion that a defect or a carrier set off in another calculation, so it is probably unstable at 0 K, and these numbers are for the undistorted form.", "Charges from +1 to −1 were calculated, in a supercell of 48 atoms whose images lie 12.3 Å apart. There, at one mean-value k-point, away from Γ, VASP relaxed 13 defect structures with PBEsol, and then, with r²SCAN+rVV10, the best at each charge that the defect held. A relaxation stops, often at its first step in the second functional, once it is predicted to gain under 4 meV more in the first or 8 meV in the second, and that gain is counted. One that runs out of steps may have up to 50 meV left. The size correction (after Kumagai and Oba) uses a static permittivity of 74 to 154 by axis, from our DFT code's perturbation theory with r²SCAN. That functional gives this crystal next to no gap, so the permittivity is a rough one, from a coarse k-mesh that avoids the points of high symmetry.", "Aligned by the mean electrostatic potential, HSE06's valence-band top lies 0.08 eV below r²SCAN+rVV10's, and its conduction-band bottom 0.10 eV above r²SCAN+rVV10's, whose bands overlap by 0.03 eV with the supercell's settings. Since its bands meet or nearly do, r²SCAN+rVV10's edges needn't be the same states as HSE06's, so whatever rests on them is rough. Spin–orbit coupling is left out, and may narrow that gap by up to about 1 eV. Unless it is said below, a deep level stays put while those edges move, so its depth changes by that edge's shift.", "The level (0/−1) is shallow: no deeper state of its hole was found by a search that began in PBEsol, and a hydrogen-like model with a calculated band mass of 0.11 free-electron masses binds it by under 0.01 eV. No positive state was found to be stable in the gap (though the crossing (+1/−1) lies only 0.33 eV inside the valence band).", "At a charge of −1, it has 3 In at 2.09 to 2.23 Å.", "At a charge of +1 it or the atoms near it can rearrange, but the best such structure that was found misses being stable by 0.66 eV where it comes nearest: it has 3 In at 2.11 to 2.19 Å.", "At a charge of +1 a hole lay in or near the valence band, so that state isn't a plain proton.", "These further numbers aren't settled. From H₂ gas at 1000 K and 1 bar, the state at a charge of +1 in which a hole lies near the valence band costs 1.62 eV with the Fermi level at the valence-band top.", "Only its likeliest places were calculated, so a lower one may have been missed. With so narrow a gap in r²SCAN the bands are far from parabolic, so the band mass is rough, and so is a shallow level's depth. Only the nearest neighbours are listed, so longer bonds may be left out.", "The remaining notes are on the crystal's structure and ground state.", "Another structure of this formula, one built by analogy with a form of TlBiTe₂, in space group R-3m, lies 45 meV per atom below the crystal.", "The ground state's bands, in r²SCAN+rVV10, touch or overlap only slightly, and that functional can close a real gap."]}, "run_times": {"this_property": ["Our DFT code, r²SCAN single point, 2 runs (4 atoms): 5 s (75 k-points) and 28 s (1,728 k-points) on 4 vCPUs (AMD EPYC).", "Our DFT code, r²SCAN single point with band energies, 3 runs (4 atoms): from 10 s (392 k-points, bands at 11 k-points) to 20 s (392 k-points, bands at 181 k-points) on 4 vCPUs, summing to 42 s.", "Our DFT code, r²SCAN single point with band energies (4 atoms, 392 k-points, bands at 612 k-points): 17 s on 16 vCPUs (AMD EPYC).", "Our DFT code, HSE06 single point with band energies, 3 runs (4 atoms, 108 k-points): from 23 s (bands at 3 k-points) to 55 s (bands at 6 k-points) on 16 vCPUs (Intel Xeon), summing to 1.9 min.", "Our DFT code, r²SCAN DFPT permittivity and Born charges with their ground state (4 atoms, 64 k-points): 2.5 min on 4 vCPUs (Intel Xeon).", "Our DFT code, r²SCAN DFPT Γ-point phonons with their ground state (4 atoms, 64 k-points): 5.5 min on 4 vCPUs (Intel Xeon).", "pydefect, finite-size charge corrections, 13 runs: 2 to 4 s each on 4 vCPUs (Intel Xeon), summing to 33 s.", "Its runs, timed or not, include those on the perfect crystal, and any on an element, but not those behind its hull of competing phases."]}}